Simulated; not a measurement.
{"formula": "SrIn4", "space_group": "I4/mmm", "property": "surface energy and work function", "of": {"face": "(0 0 1)", "termination": "half a plane of Sr, with In at 1.39 Å beneath it as cut"}, "method": {"name": "r²SCAN on a slab", "program": "dft"}, "notes": ["The cut leaves half of one plane on each side, and a face that ends in a whole plane can have very different values.", "The cut breaks 33.2 Sr–In (3.74 to 3.90 Å) and 4.2 In–In (2.78 Å) bonds per nm², for the two new faces together.", "The slab is bare and stoichiometric. A learned potential (PET-OMat) chose its cut and starting positions, from which r²SCAN relaxed it."], "caution": "Some of these results are doubtful; see the notes after them.", "structure": {"cell": {"a": 4.905, "c": 12.128}, "sites": [["Sr", "2a", 0, 0, 0], ["In", "4d", 0, 0.5, 0.25], ["In", "4e", 0, 0, 0.3856]], "relaxed_in": "r²SCAN", "starting_structure": "a calculated one from the Materials Project", "slab": {"atoms": 30, "thickness_A": 18.2, "surface_cell": {"a": 4.91, "b": 9.81, "gamma": 90.0}}}, "values": {"surface_energy_J_per_m2": null, "work_function_eV": null}, "ground_state": {"method": "r²SCAN", "program": "dft", "energy_above_hull_meV_per_atom": 0, "magnetic_order": "none"}, "notes_on_the_results": {"notes": ["More than 3.5 Å below the face, neighbouring atoms move 0.5 Å against each other as the slab relaxes, so it may no longer be a piece of this crystal. So its figures are unreliable, and none is given as a value."], "on_the_method": {"known_error": "None applies, since it gives no value."}}, "run_times": {"this_property": ["The learned potential PET-OMat, first guess at the structure, which DFT may not use (5 atoms): 11 s on 4 vCPUs (Intel Xeon).", "The learned potential PET-OMat, screening and relaxations of candidate slabs, 3 runs (at most 112 atoms): from 44 s (1 face) to 2.5 min (12 faces) on 16 vCPUs, summing to 4.2 min.", "r²SCAN relaxation in a fixed cell, 5 runs (cell with vacuum): from 22 s (15 atoms, 64 k-points, 6 steps) to 2.7 min (30 atoms, 32 k-points, 8 steps) on 16 vCPUs (AMD EPYC), summing to 6.1 min.", "r²SCAN single point, 7 runs: from 24 s (10 atoms, 900 k-points) to 68 s (40 atoms, 60 k-points, cell with vacuum) on 16 vCPUs (AMD EPYC), summing to 5.4 min.", "r²SCAN single point, 3 runs (5 atoms): from 40 s (1,584 k-points) to 59 s (1,408 k-points) on 4 vCPUs (AMD EPYC), summing to 2.6 min.", "Together these used 4.4 vCPU-hours.", "These runs were for 5 cuts of its faces together."]}}